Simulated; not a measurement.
{"formula": "Li2Fe3VO8", "space_group": "R-3m", "property": "effective masses", "method": {"name": "r²SCAN+U without spin–orbit coupling or phonons, as the bare bands' conductivity masses, averaged over each edge's carriers at 300 K", "program": "The DFT code and BoltzTraP2 26.3.1"}, "notes": ["A carrier's mass is the harmonic mean over directions.", "The distance to the next band is the least at one k-point, among the states within 0.1 eV of the edge.", "The masses are averaged over magnetic domains.", "The moments are held in their order, which a real crystal may have lost at 300 K. Another order, even of nearly the same energy, can halve or double a heavy mass.", "These masses can depend strongly on the U, and with the same U two codes differed by a quarter in one of our tests. Real carriers in such a crystal may hop as small polarons, which are left out.", "The remaining notes are on the crystal's structure and ground state.", "In our tests on oxides, the gap in r²SCAN with a U missed measured ones by 0.5 eV on average, and was about as often too wide as too narrow.", "r²SCAN+U can choose the wrong magnetic order, or give one to a crystal that really has none."], "caution": "Some of these results are doubtful; see the notes after them.", "structure": {"cell": {"a": 5.928, "c": 14.367}, "sites": [["Li", "6c", 0, 0, 0.3691], ["Fe", "9d", 0.5, 0, 0.5], ["V", "3a", 0, 0, 0], ["O", "6c", 0, 0, 0.2348], ["O", "18h", 0.1469, 0.8531, 0.0795]], "relaxed_in": "r²SCAN+U (U = 2.5 eV on Fe and 1 eV on V)", "starting_structure": "a calculated one from the Alexandria database"}, "values": {"electron_mass_mₑ": 8.1, "electron_masses_by_direction_mₑ": {"in the ab plane": 11, "along c": 5.3}, "electron_density_of_states_mass_mₑ": 14, "effective_density_of_conduction_states_at_300_K_per_cm3": 1.4e+21, "distance_to_the_next_conduction_band_of_its_spin_eV": 0.0, "hole_mass_mₑ": 1.8, "hole_masses_by_direction_mₑ": {"in the ab plane": 1.5, "along c": 2.8}, "hole_density_of_states_mass_mₑ": 1.9, "effective_density_of_valence_states_at_300_K_per_cm3": 6.5e+19, "distance_to_the_next_valence_band_of_its_spin_eV": 0.17}, "ground_state": {"method": "r²SCAN+U", "program": "dft", "energy_above_hull_meV_per_atom": 107, "magnetic_order": "antiferromagnetic"}, "notes_on_the_results": {"notes": ["The magnetic cell is twice as large as the crystal's primitive cell. That folds the bands, so the next band can be the same one, brought from another wavevector.", "The remaining notes are on the crystal's structure and ground state.", "A non-collinear magnetic order, of which none was calculated, is likely to be lower.", "In its magnetic order, a distortion strains the crystal by up to 0.2% and shifts atoms by up to 0.01 Å, which is averaged out in the structure that is given."], "on_the_method": {"known_error": "We have no test on magnets or on bands as narrow as its electrons', whose masses depend strongly on the functional and the U, and whose real carriers often hop as small polarons."}}, "run_times": {"this_property": ["r²SCAN+U single point with band energies, 5 runs (28 atoms, 160 k-points, spin-polarised): from 45 s (bands at 57 k-points) to 1.9 min (bands at 320 k-points) on 16 vCPUs, summing to 6.5 min.", "BoltzTraP2, band interpolation and Boltzmann transport (28 atoms, 20 bands, 513 irreducible k-points): 11 s on 4 vCPUs (Intel Xeon).", "Together these used 1.7 vCPU-hours."]}}